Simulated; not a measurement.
{"material": "Al on c-BN(110)", "family": "contacts to nitride semiconductors", "design": {"semiconductor": "c-BN", "face": "(110)", "contact": "Al"}, "name": "Al on c-BN(110)", "semiconductor": "c-BN", "semiconductor_face": "(110)", "contact": "Al", "contact_structure": "fcc", "contact_space_group": "Fm-3m", "spin": "none, so any magnetic order is left out", "terminating_element": null, "segregated_element": null, "method": "Periodic cells of alternating semiconductor and contact, each with two interfaces and its own orientation of the contact, which takes the strain. The learned potential PET-MAD chose each cell's endings and arrangement. Our DFT code then relaxed all but the semiconductor's middle in r²SCAN (PAW, 480 eV). A barrier joins r²SCAN's Fermi level to the bulk's HSE06 band edges through the electrostatic potential in that middle, with spin–orbit coupling in the valence edge. It and the interface energy are means of the cell's two interfaces. The interface energy is against the bulk semiconductor and the strained contact, whose strain energy is the learned potential's, at the chemical potentials given, which are in the middle of any range that is left free, and against the pure element for any added atoms. That with no reservoir has each cell at the potentials that favour it least, of those that the two crystals allow. A relaxation has settled once its forces are under 0.12 eV/Å and the next step promises under 0.03 eV, or once they are under 0.35 eV/Å and two steps have gained under 0.03 eV.", "check_against_measurements": {"summary": "This method failed its comparison with measurements on such contacts. Against published electron barriers of 13 contacts on GaN and AlN, it was 1.16 eV off (root mean square), though studies of n-type and p-type layers differ by more than that among themselves. Within one study, the difference between two contacts was 1.00 eV off, which is worse than the 0.42 eV of predicting none. AlGaN₂, BN, most compounds and interface energies are unchecked. That comparison came before the search was made to favour stoichiometric faces, and a rerun of most of its cases was still worse than predicting none. The calculated gaps of GaN and AlN are 3.15 and 5.61 eV, against a measured 3.43 (Liu et al., MRS Proceedings) and 6.02 (Physical Review B 82, 075208, 2010). So these values are this method's, and aren't known to be a real contact's.", "properties": {}}, "notes": ["every interface is clean and at 0 K; the search lets the outer 3 to 4 Å of each crystal mix, which for a reactive metal can take up most or all of the contact, as that may be only 11 Å thick", "the search is short and can miss the lowest arrangement, and the barriers have no image lowering or band bending", "the k-mesh is shifted to leave out the zone's centre, so states at a band's very edge aren't sampled; a negative barrier means that the Fermi level lies in the band, and its size is rough", "VASP supplied the band edges' small steps from the k-mesh to the true extrema, and the spin–orbit shift", "in choosing the cells, any more or less N than a stoichiometric face has was priced at whichever end of the semiconductor's range of chemical potentials favours it least"], "electron_barrier_eV": 2.93, "hole_barrier_eV": 2.85, "hse06_band_gap_eV": 5.78, "interface_energy_J_per_m2": 2.62, "interface_energy_with_no_reservoir_J_per_m2": 3.12, "values_are": "means over the cells", "cells_without_a_result": 0, "barrier_standard_error_eV": 0.14, "barrier_standard_error_is": "from the 0.27 eV by which such a contact's cells usually scatter", "chemical_potentials_against_the_elements_eV": {"B": -1.32, "N": -1.32, "Al": 0.0}, "cells": [{"contact_face": "(111)", "contact_strains_percent": [4.5, 2.4], "area_angstrom2": 36.9, "formula": "Al27B56N58", "electron_barrier_eV": 2.84, "hole_barrier_eV": 2.94, "interface_energy_J_per_m2": 2.49, "rough_electron_barriers_at_the_semiconductors_upper_and_lower_faces_from_the_field_in_its_middle_eV": [2.73, 2.95], "k_mesh": [6, 4, 1], "largest_force_eV_per_angstrom": 0.291, "relaxation_settled": true, "thickest_mixed_layer_angstrom": 0.2, "contact_atoms": 27, "contact_atoms_over_3.6_angstrom_from_the_semiconductors": 16, "structure_from_the_learned_potential": {"lattice_angstrom": [[-5.11, 0.0, 0.0], [-2.555, -7.227, 0.0], [1.067, -2.513, 30.946]], "species": ["Al", "Al", "Al", "Al", "Al", "Al", "Al", "N", "Al", "Al", "B", "N", "N", "N", "N", "B", "B", "B", "N", "N", "B", "B", "N", "N", "B", "B", "B", "N", "N", "N", "B", "B", "N", "B", "N", "B", "B", "N", "N", "N", "B", "B", "N", "N", "N", "N", "B", "B", "B", "B", "N", "N", "N", "N", "B", "B", "B", "B", "N", "N", "N", "N", "B", "B", "B", "B", "N", "N", "N", "N", "B", "B", "B", "B", "N", "N", "N", "N", "B", "B", "B", "B", "N", "N", "N", "N", "B", "B", "B", "B", "N", "B", "B", "B", "N", "N", "B", "N", "B", "B", "B", "N", "N", "N", "N", "B", "N", "B", "B", "B", "B", "N", "N", "N", "B", "B", "N", "N", "B", "N", "N", "B", "Al", "N", "Al", "Al", "Al", "Al", "Al", "Al", "Al", "Al", "Al", "Al", "Al", "Al", "Al", "Al", "Al", "Al", "Al"], "cartesian_positions_angstrom": [[-2.535, -4.985, -12.315], [-5.055, -0.689, -12.168], [-5.051, -6.598, -12.134], [-2.528, -2.27, -12.078], [-5.115, -3.446, -11.542], [-3.793, -5.518, -10.027], [-6.415, -5.546, -10.032], [-5.115, -4.254, -9.781], [-3.814, -1.352, -9.731], [-1.289, -1.343, -9.738], [-5.117, -3.576, -8.389], [-3.835, -6.398, -8.304], [-6.394, -6.403, -8.299], [-3.829, -2.711, -8.284], [-1.292, -2.704, -8.29], [-5.111, -7.259, -8.246], [-7.673, -7.25, -8.228], [-2.558, -3.421, -8.078], [-5.114, -4.537, -7.082], [-2.561, -4.534, -7.071], [-3.845, -5.429, -7.049], [-6.384, -5.428, -7.045], [-5.116, -0.941, -6.993], [-2.556, -0.937, -6.989], [-3.84, -1.818, -6.981], [-1.276, -1.82, -6.984], [-5.112, -3.64, -5.758], [-6.397, -6.326, -5.747], [-3.83, -6.324, -5.753], [-3.837, -2.733, -5.732], [-2.559, -7.231, -5.726], [-5.111, -7.226, -5.728], [-1.282, -2.735, -5.736], [-2.561, -3.628, -5.718], [-5.112, -4.535, -4.482], [-6.391, -5.424, -4.461], [-3.832, -5.425, -4.466], [-2.555, -0.911, -4.466], [-2.557, -4.528, -4.47], [-5.112, -0.913, -4.469], [-1.278, -1.814, -4.456], [-3.832, -1.811, -4.456], [-6.387, -6.323, -3.194], [-3.832, -6.323, -3.194], [-3.832, -2.71, -3.194], [-1.278, -2.71, -3.194], [-5.11, -3.613, -3.194], [-2.555, -3.613, -3.194], [-2.555, 0.0, -3.194], [0.0, 0.0, -3.194], [-5.11, -4.517, -1.916], [-2.555, -4.517, -1.916], [-2.555, -0.903, -1.916], [-5.11, -0.903, -1.916], [-3.832, -1.807, -1.916], [-1.278, -1.807, -1.916], [-3.832, -5.42, -1.916], [-6.387, -5.42, -1.916], [-3.832, -2.71, -0.639], [-1.278, -2.71, -0.639], [-3.832, -6.323, -0.639], [-6.387, -6.323, -0.639], [-2.555, 0.0, -0.639], [0.0, 0.0, -0.639], [-2.555, -3.613, -0.639], [-5.11, -3.613, -0.639], [-2.555, -0.903, 0.639], [-5.11, -0.903, 0.639], [-2.555, -4.517, 0.639], [-5.11, -4.517, 0.639], [-3.832, -5.42, 0.639], [-6.387, -5.42, 0.639], [-1.278, -1.807, 0.639], [-3.832, -1.807, 0.639], [-3.832, -6.323, 1.916], [-6.387, -6.323, 1.916], [-1.278, -2.71, 1.916], [-3.832, -2.71, 1.916], [-2.555, -3.613, 1.916], [-5.11, -3.613, 1.916], [0.0, 0.0, 1.916], [-2.555, 0.0, 1.916], [-2.555, -4.517, 3.194], [-5.11, -4.517, 3.194], [-5.11, -0.903, 3.194], [-2.555, -0.903, 3.194], [-1.278, -1.807, 3.194], [-3.832, -1.807, 3.194], [-6.387, -5.42, 3.194], [-3.832, -5.42, 3.194], [-6.386, -6.334, 4.468], [-5.114, -3.61, 4.459], [-5.109, -7.234, 4.461], [-2.554, -7.23, 4.459], [-3.834, -6.329, 4.479], [-3.831, -2.719, 4.472], [-2.548, -3.615, 4.46], [-1.278, -2.713, 4.489], [-3.831, -5.412, 5.714], [-3.83, -1.805, 5.702], [-6.385, -5.428, 5.729], [-5.109, -4.516, 5.748], [-2.553, -0.916, 5.751], [-5.111, -0.916, 5.747], [-2.554, -4.518, 5.752], [-1.277, -1.821, 5.77], [-6.387, -6.345, 6.998], [-7.654, -7.229, 7.016], [-5.119, -7.23, 7.017], [-5.131, -3.602, 7.03], [-2.532, -3.597, 7.03], [-3.836, -2.738, 7.029], [-3.834, -6.365, 7.054], [-1.274, -2.714, 7.087], [-3.836, -1.655, 8.02], [-3.83, -5.281, 8.037], [-5.085, -4.583, 8.291], [-2.579, -4.578, 8.296], [-6.387, -5.439, 8.29], [-5.061, -0.913, 8.314], [-2.604, -0.92, 8.312], [-1.273, -1.741, 8.448], [-6.39, -7.135, 9.612], [-1.274, -2.483, 9.785], [-5.104, -3.823, 10.061], [-2.578, -3.789, 10.064], [-1.256, -1.642, 11.535], [-3.844, -6.081, 11.846], [-3.832, -0.362, 12.161], [-6.436, -4.782, 12.178], [-3.856, -3.066, 12.288], [-5.569, -6.139, 14.338], [-3.118, -4.688, 14.295], [-5.693, -3.224, 14.335], [-3.0, -1.719, 14.446], [-0.534, -0.361, 14.255], [-2.121, -0.258, 16.67], [-2.224, -6.092, 16.474], [-4.762, -4.679, 16.608], [-2.218, -3.283, 16.614], [-4.785, -1.784, 16.538]]}, "structure_relaxed_in_r2scan": {"lattice_angstrom": [[-5.11, 0.0, 0.0], [-2.555, -7.227, 0.0], [1.137, -2.615, 30.994]], "species": ["Al", "Al", "Al", "Al", "Al", "Al", "Al", "N", "Al", "Al", "B", "N", "N", "N", "N", "B", "B", "B", "N", "N", "B", "B", "N", "N", "B", "B", "B", "N", "N", "N", "B", "B", "N", "B", "N", "B", "B", "N", "N", "N", "B", "B", "N", "N", "N", "N", "B", "B", "B", "B", "N", "N", "N", "N", "B", "B", "B", "B", "N", "N", "N", "N", "B", "B", "B", "B", "N", "N", "N", "N", "B", "B", "B", "B", "N", "N", "N", "N", "B", "B", "B", "B", "N", "N", "N", "N", "B", "B", "B", "B", "N", "B", "B", "B", "N", "N", "B", "N", "B", "B", "B", "N", "N", "N", "N", "B", "N", "B", "B", "B", "B", "N", "N", "N", "B", "B", "N", "N", "B", "N", "N", "B", "Al", "N", "Al", "Al", "Al", "Al", "Al", "Al", "Al", "Al", "Al", "Al", "Al", "Al", "Al", "Al", "Al", "Al", "Al"], "cartesian_positions_angstrom": [[-2.572, -4.902, -12.304], [-5.075, -0.652, -12.114], [-5.03, -6.537, -12.104], [-2.503, -2.171, -12.074], [-5.113, -3.474, -11.611], [-3.778, -5.409, -9.973], [-6.438, -5.436, -9.992], [-5.119, -4.177, -9.774], [-3.805, -1.353, -9.775], [-1.296, -1.341, -9.769], [-5.114, -3.522, -8.393], [-3.831, -6.363, -8.294], [-6.387, -6.364, -8.3], [-3.815, -2.675, -8.302], [-1.294, -2.671, -8.292], [-5.11, -7.229, -8.274], [-7.664, -7.222, -8.251], [-2.554, -3.461, -8.178], [-5.109, -4.509, -7.083], [-2.556, -4.507, -7.06], [-3.841, -5.414, -7.055], [-6.377, -5.411, -7.058], [-5.108, -0.906, -6.996], [-2.557, -0.909, -6.995], [-3.833, -1.799, -7.001], [-1.277, -1.794, -6.999], [-5.112, -3.623, -5.767], [-6.386, -6.315, -5.755], [-3.831, -6.315, -5.75], [-3.834, -2.72, -5.744], [-2.553, -7.217, -5.73], [-5.109, -7.219, -5.742], [-1.276, -2.717, -5.743], [-2.553, -3.609, -5.733], [-5.11, -4.521, -4.477], [-6.387, -5.422, -4.477], [-3.832, -5.421, -4.475], [-2.554, -0.902, -4.465], [-2.554, -4.518, -4.471], [-5.11, -0.911, -4.461], [-1.28, -1.811, -4.468], [-3.83, -1.811, -4.468], [-6.387, -6.323, -3.194], [-3.832, -6.323, -3.194], [-3.832, -2.71, -3.194], [-1.278, -2.71, -3.194], [-5.11, -3.613, -3.194], [-2.555, -3.613, -3.194], [-2.555, 0.0, -3.194], [0.0, 0.0, -3.194], [-5.11, -4.517, -1.916], [-2.555, -4.517, -1.916], [-2.555, -0.903, -1.916], [-5.11, -0.903, -1.916], [-3.832, -1.807, -1.916], [-1.278, -1.807, -1.916], [-3.832, -5.42, -1.916], [-6.387, -5.42, -1.916], [-3.832, -2.71, -0.639], [-1.278, -2.71, -0.639], [-3.832, -6.323, -0.639], [-6.387, -6.323, -0.639], [-2.555, 0.0, -0.639], [0.0, 0.0, -0.639], [-2.555, -3.613, -0.639], [-5.11, -3.613, -0.639], [-2.555, -0.903, 0.639], [-5.11, -0.903, 0.639], [-2.555, -4.517, 0.639], [-5.11, -4.517, 0.639], [-3.832, -5.42, 0.639], [-6.387, -5.42, 0.639], [-1.278, -1.807, 0.639], [-3.832, -1.807, 0.639], [-3.832, -6.323, 1.916], [-6.387, -6.323, 1.916], [-1.278, -2.71, 1.916], [-3.832, -2.71, 1.916], [-2.555, -3.613, 1.916], [-5.11, -3.613, 1.916], [0.0, 0.0, 1.916], [-2.555, 0.0, 1.916], [-2.555, -4.517, 3.194], [-5.11, -4.517, 3.194], [-5.11, -0.903, 3.194], [-2.555, -0.903, 3.194], [-1.278, -1.807, 3.194], [-3.832, -1.807, 3.194], [-6.387, -5.42, 3.194], [-3.832, -5.42, 3.194], [-6.386, -6.324, 4.467], [-5.113, -3.611, 4.47], [-5.111, -7.233, 4.472], [-2.552, -7.232, 4.472], [-3.832, -6.328, 4.471], [-3.833, -2.71, 4.467], [-2.552, -3.608, 4.468], [-1.276, -2.709, 4.478], [-3.832, -5.405, 5.716], [-3.832, -1.802, 5.732], [-6.386, -5.413, 5.737], [-5.107, -4.51, 5.746], [-2.553, -0.908, 5.752], [-5.111, -0.907, 5.751], [-2.556, -4.51, 5.742], [-1.277, -1.811, 5.778], [-6.387, -6.318, 6.989], [-7.645, -7.224, 7.033], [-5.129, -7.224, 7.034], [-5.131, -3.594, 7.039], [-2.537, -3.594, 7.034], [-3.834, -2.723, 7.026], [-3.832, -6.338, 7.033], [-1.278, -2.704, 7.084], [-3.832, -1.738, 8.174], [-3.834, -5.256, 8.038], [-5.098, -4.572, 8.298], [-2.572, -4.567, 8.296], [-6.392, -5.445, 8.305], [-5.059, -0.876, 8.313], [-2.604, -0.879, 8.316], [-1.274, -1.649, 8.484], [-6.393, -7.116, 9.62], [-1.274, -2.374, 9.808], [-5.084, -3.669, 10.0], [-2.638, -3.598, 9.971], [-1.287, -1.673, 11.628], [-3.895, -6.082, 11.834], [-3.829, -0.393, 12.14], [-6.496, -4.74, 12.106], [-3.867, -3.139, 12.288], [-5.583, -6.116, 14.308], [-3.132, -4.7, 14.322], [-5.705, -3.211, 14.339], [-3.007, -1.728, 14.428], [-0.543, -0.377, 14.224], [-2.137, -0.318, 16.652], [-2.208, -6.115, 16.5], [-4.738, -4.732, 16.665], [-2.198, -3.297, 16.631], [-4.733, -1.812, 16.587]]}}, {"contact_face": "(111)", "contact_strains_percent": [4.5, -4.0], "area_angstrom2": 55.4, "formula": "Al44B84N86", "electron_barrier_eV": 3.01, "hole_barrier_eV": 2.77, "interface_energy_J_per_m2": 2.57, "k_mesh": [6, 4, 1], "largest_force_eV_per_angstrom": 0.213, "relaxation_settled": true, "thickest_mixed_layer_angstrom": 0.0, "contact_atoms": 44, "contact_atoms_over_3.6_angstrom_from_the_semiconductors": 28, "structure_from_the_learned_potential": {"lattice_angstrom": [[5.11, 0.0, 0.0], [0.0, 10.84, 0.0], [-1.206, 3.174, 31.24]], "species": ["Al", "Al", "Al", "Al", "Al", "Al", "Al", "Al", "Al", "Al", "Al", "N", "Al", "Al", "Al", "B", "N", "N", "N", "N", "N", "N", "B", "B", "B", "B", "B", "N", "N", "B", "B", "N", "N", "N", "B", "B", "N", "B", "B", "B", "N", "N", "B", "B", "N", "N", "N", "B", "B", "N", "B", "N", "B", "B", "N", "N", "N", "B", "B", "N", "B", "N", "B", "N", "N", "N", "N", "N", "N", "B", "B", "B", "B", "B", "B", "N", "N", "N", "N", "N", "N", "B", "B", "B", "B", "B", "B", "N", "N", "N", "N", "N", "N", "B", "B", "B", "B", "B", "B", "N", "N", "N", "N", "N", "N", "B", "B", "B", "B", "B", "B", "N", "N", "N", "N", "N", "N", "B", "B", "B", "B", "B", "B", "N", "N", "N", "N", "N", "N", "B", "B", "B", "B", "B", "B", "B", "N", "N", "B", "B", "N", "B", "N", "B", "B", "N", "N", "B", "B", "N", "N", "B", "N", "N", "B", "B", "N", "N", "B", "B", "N", "B", "N", "B", "N", "B", "N", "B", "B", "N", "N", "B", "B", "B", "B", "B", "N", "N", "N", "N", "N", "N", "B", "Al", "Al", "Al", "N", "Al", "Al", "Al", "Al", "Al", "Al", "Al", "Al", "Al", "Al", "Al", "Al", "Al", "Al", "Al", "Al", "Al", "Al", "Al", "Al", "Al", "Al", "Al", "Al", "Al", "Al", "Al"], "cartesian_positions_angstrom": [[2.498, 2.471, -12.339], [5.024, 0.967, -12.267], [5.029, 6.363, -12.228], [5.022, 9.05, -12.162], [2.498, 5.082, -12.113], [2.47, 10.572, -12.112], [2.47, 7.825, -11.989], [-0.0, 3.751, -11.534], [1.3, 1.668, -10.056], [3.777, 1.722, -10.044], [1.284, 9.388, -9.782], [0.005, 2.966, -9.758], [3.828, 9.431, -9.753], [3.818, 5.948, -9.719], [1.297, 5.976, -9.733], [5.119, 3.67, -8.387], [3.817, 0.833, -8.318], [1.277, 0.818, -8.322], [3.827, 4.543, -8.294], [3.835, 8.105, -8.283], [1.296, 4.549, -8.306], [1.283, 8.095, -8.281], [-0.008, -0.024, -8.252], [5.112, 7.253, -8.231], [2.561, 7.243, -8.235], [2.549, -0.028, -8.232], [2.558, 3.829, -8.087], [5.116, 2.696, -7.084], [2.551, 2.704, -7.078], [1.268, 1.791, -7.062], [3.846, 1.805, -7.052], [5.108, 9.894, -7.008], [2.554, 9.887, -6.999], [5.112, 6.301, -6.992], [3.833, 9.004, -6.987], [1.275, 9.003, -6.993], [2.559, 6.304, -6.983], [3.84, 5.418, -6.983], [1.277, 5.418, -6.99], [0.001, 3.589, -5.758], [1.283, 0.898, -5.764], [3.832, 0.902, -5.762], [0.001, -0.0, -5.735], [2.56, -0.001, -5.734], [3.839, 4.494, -5.738], [1.27, 4.496, -5.742], [3.837, 8.112, -5.726], [0.004, 7.222, -5.71], [2.554, 3.615, -5.713], [1.278, 8.117, -5.721], [2.558, 7.222, -5.71], [0.002, 2.703, -4.482], [1.277, 1.801, -4.469], [3.837, 1.804, -4.466], [2.556, 2.701, -4.477], [2.56, 9.942, -4.471], [5.111, 9.942, -4.469], [3.837, 9.036, -4.456], [1.281, 9.042, -4.45], [5.112, 6.315, -4.463], [3.834, 5.414, -4.452], [2.554, 6.316, -4.457], [1.278, 5.411, -4.454], [3.832, 4.517, -3.194], [3.832, 8.13, -3.194], [3.832, 0.903, -3.194], [1.278, 4.517, -3.194], [1.278, 8.13, -3.194], [1.278, 0.903, -3.194], [0.0, 7.227, -3.194], [0.0, 0.0, -3.194], [0.0, 3.613, -3.194], [2.555, 7.227, -3.194], [2.555, 0.0, -3.194], [2.555, 3.613, -3.194], [0.0, 6.323, -1.916], [0.0, 9.936, -1.916], [0.0, 2.71, -1.916], [2.555, 6.323, -1.916], [2.555, 9.936, -1.916], [2.555, 2.71, -1.916], [1.278, 9.033, -1.916], [1.278, 1.807, -1.916], [1.278, 5.42, -1.916], [3.832, 9.033, -1.916], [3.832, 1.807, -1.916], [3.832, 5.42, -1.916], [1.278, 8.13, -0.639], [1.278, 0.903, -0.639], [1.278, 4.517, -0.639], [3.832, 8.13, -0.639], [3.832, 0.903, -0.639], [3.832, 4.517, -0.639], [2.555, 0.0, -0.639], [2.555, 3.613, -0.639], [2.555, 7.227, -0.639], [5.11, 0.0, -0.639], [5.11, 3.613, -0.639], [5.11, 7.227, -0.639], [2.555, 9.936, 0.639], [2.555, 2.71, 0.639], [2.555, 6.323, 0.639], [0.0, 9.936, 0.639], [0.0, 2.71, 0.639], [0.0, 6.323, 0.639], [3.832, 1.807, 0.639], [3.832, 5.42, 0.639], [3.832, 9.033, 0.639], [1.278, 1.807, 0.639], [1.278, 5.42, 0.639], [1.278, 9.033, 0.639], [3.832, 0.903, 1.916], [3.832, 4.517, 1.916], [3.832, 8.13, 1.916], [1.278, 0.903, 1.916], [1.278, 4.517, 1.916], [1.278, 8.13, 1.916], [0.0, 3.613, 1.916], [0.0, 7.227, 1.916], [0.0, 0.0, 1.916], [2.555, 3.613, 1.916], [2.555, 7.227, 1.916], [2.555, 0.0, 1.916], [0.0, 2.71, 3.194], [0.0, 6.323, 3.194], [0.0, 9.936, 3.194], [2.555, 2.71, 3.194], [2.555, 6.323, 3.194], [2.555, 9.936, 3.194], [1.278, 5.42, 3.194], [1.278, 9.033, 3.194], [1.278, 1.807, 3.194], [3.832, 5.42, 3.194], [3.832, 9.033, 3.194], [3.832, 1.807, 3.194], [0.002, 7.224, 4.454], [1.275, 8.132, 4.467], [3.833, 8.129, 4.459], [2.553, 7.225, 4.459], [0.003, 0.008, 4.453], [1.278, 0.91, 4.47], [2.553, 0.005, 4.453], [3.831, 0.905, 4.467], [0.003, 3.611, 4.472], [2.552, 3.612, 4.466], [1.277, 4.514, 4.483], [3.832, 4.511, 4.474], [3.836, 9.035, 5.713], [1.273, 9.033, 5.717], [2.549, 9.924, 5.727], [0.003, 9.929, 5.724], [3.831, 5.417, 5.718], [2.549, 6.306, 5.746], [0.003, 6.31, 5.747], [3.836, 1.805, 5.733], [1.274, 1.807, 5.737], [5.11, 2.711, 5.768], [2.554, 2.71, 5.762], [1.277, 5.398, 5.764], [2.548, 7.233, 6.99], [3.828, 8.123, 6.989], [2.548, 10.814, 6.998], [3.832, 0.858, 7.003], [0.005, 7.24, 6.992], [1.279, 8.118, 6.994], [0.003, -0.026, 6.994], [1.275, 0.867, 7.007], [2.54, 3.604, 7.065], [0.011, 3.608, 7.063], [3.829, 4.509, 7.086], [1.276, 4.504, 7.085], [3.833, 5.638, 8.087], [3.832, 1.78, 8.244], [1.278, 9.061, 8.243], [3.83, 9.061, 8.248], [1.272, 1.784, 8.257], [2.55, 9.919, 8.292], [0.001, 9.915, 8.285], [5.093, 6.362, 8.301], [2.557, 2.638, 8.328], [2.567, 6.354, 8.296], [5.101, 2.637, 8.319], [1.273, 5.473, 8.396], [-0.009, 7.784, 9.716], [2.583, 7.768, 9.707], [2.568, 0.408, 9.751], [1.283, 4.778, 9.773], [-0.0, 0.377, 9.784], [2.623, 3.534, 10.046], [-0.01, 3.477, 10.06], [1.285, 5.568, 11.541], [3.92, 9.65, 11.984], [3.926, 1.541, 12.157], [3.87, 6.885, 12.077], [1.372, 0.048, 12.184], [1.343, 8.205, 12.194], [1.368, 2.797, 12.279], [3.906, 4.262, 12.348], [0.501, 1.458, 14.494], [3.062, 0.121, 14.436], [0.509, 4.21, 14.524], [3.06, 2.828, 14.521], [0.491, 6.88, 14.406], [2.992, 5.582, 14.478], [0.473, 9.591, 14.471], [3.066, 8.28, 14.387], [4.721, 2.823, 16.781], [2.133, 1.472, 16.843], [4.627, 5.577, 16.751], [2.129, 4.194, 16.777], [4.686, 8.234, 16.769], [2.147, 6.962, 16.717], [4.706, 0.11, 16.773], [2.118, 9.627, 16.803]]}, "structure_relaxed_in_r2scan": {"lattice_angstrom": [[5.11, 0.0, 0.0], [0.0, 10.84, 0.0], [-1.213, 3.157, 31.169]], "species": ["Al", "Al", "Al", "Al", "Al", "Al", "Al", "Al", "Al", "Al", "Al", "N", "Al", "Al", "Al", "B", "N", "N", "N", "N", "N", "N", "B", "B", "B", "B", "B", "N", "N", "B", "B", "N", "N", "N", "B", "B", "N", "B", "B", "B", "N", "N", "B", "B", "N", "N", "N", "B", "B", "N", "B", "N", "B", "B", "N", "N", "N", "B", "B", "N", "B", "N", "B", "N", "N", "N", "N", "N", "N", "B", "B", "B", "B", "B", "B", "N", "N", "N", "N", "N", "N", "B", "B", "B", "B", "B", "B", "N", "N", "N", "N", "N", "N", "B", "B", "B", "B", "B", "B", "N", "N", "N", "N", "N", "N", "B", "B", "B", "B", "B", "B", "N", "N", "N", "N", "N", "N", "B", "B", "B", "B", "B", "B", "N", "N", "N", "N", "N", "N", "B", "B", "B", "B", "B", "B", "B", "N", "N", "B", "B", "N", "B", "N", "B", "B", "N", "N", "B", "B", "N", "N", "B", "N", "N", "B", "B", "N", "N", "B", "B", "N", "B", "N", "B", "N", "B", "N", "B", "B", "N", "N", "B", "B", "B", "B", "B", "N", "N", "N", "N", "N", "N", "B", "Al", "Al", "Al", "N", "Al", "Al", "Al", "Al", "Al", "Al", "Al", "Al", "Al", "Al", "Al", "Al", "Al", "Al", "Al", "Al", "Al", "Al", "Al", "Al", "Al", "Al", "Al", "Al", "Al", "Al", "Al"], "cartesian_positions_angstrom": [[2.525, 2.433, -12.305], [5.031, 0.935, -12.254], [5.063, 6.36, -12.167], [5.054, 9.053, -12.162], [2.513, 5.044, -12.066], [2.486, 10.527, -12.118], [2.519, 7.796, -11.916], [-0.003, 3.717, -11.562], [1.304, 1.704, -10.026], [3.787, 1.738, -10.015], [1.268, 9.396, -9.801], [0.006, 3.001, -9.746], [3.819, 9.414, -9.795], [3.808, 5.92, -9.766], [1.292, 5.931, -9.769], [5.114, 3.687, -8.39], [3.827, 0.84, -8.3], [1.279, 0.834, -8.302], [3.818, 4.554, -8.302], [3.833, 8.119, -8.296], [1.294, 4.558, -8.3], [1.273, 8.119, -8.296], [-0.003, -0.027, -8.286], [5.107, 7.259, -8.274], [2.553, 7.258, -8.282], [2.553, -0.027, -8.261], [2.555, 3.812, -8.126], [5.111, 2.712, -7.082], [2.555, 2.715, -7.077], [1.265, 1.801, -7.074], [3.845, 1.803, -7.071], [5.109, 9.91, -7.007], [2.553, 9.907, -7.003], [5.108, 6.325, -7.001], [3.833, 9.016, -7.01], [1.275, 9.013, -7.009], [2.559, 6.336, -6.995], [3.833, 5.442, -7.001], [1.279, 5.447, -7.002], [0.0, 3.606, -5.771], [1.28, 0.908, -5.76], [3.828, 0.911, -5.757], [-0.002, 0.006, -5.755], [2.556, -0.0, -5.748], [3.833, 4.514, -5.742], [1.278, 4.514, -5.744], [3.833, 8.124, -5.728], [-0.001, 7.231, -5.728], [2.556, 3.624, -5.736], [1.276, 8.126, -5.723], [2.554, 7.232, -5.729], [-0.0, 2.707, -4.482], [1.277, 1.804, -4.48], [3.832, 1.806, -4.478], [2.554, 2.711, -4.48], [2.556, 9.939, -4.465], [5.109, 9.945, -4.47], [3.835, 9.038, -4.467], [1.275, 9.04, -4.464], [5.11, 6.32, -4.461], [3.834, 5.419, -4.463], [2.554, 6.318, -4.462], [1.274, 5.418, -4.464], [3.832, 4.517, -3.194], [3.832, 8.13, -3.194], [3.832, 0.903, -3.194], [1.278, 4.517, -3.194], [1.278, 8.13, -3.194], [1.278, 0.903, -3.194], [0.0, 7.227, -3.194], [0.0, 0.0, -3.194], [0.0, 3.613, -3.194], [2.555, 7.227, -3.194], [2.555, 0.0, -3.194], [2.555, 3.613, -3.194], [0.0, 6.323, -1.916], [0.0, 9.936, -1.916], [0.0, 2.71, -1.916], [2.555, 6.323, -1.916], [2.555, 9.936, -1.916], [2.555, 2.71, -1.916], [1.278, 9.033, -1.916], [1.278, 1.807, -1.916], [1.278, 5.42, -1.916], [3.832, 9.033, -1.916], [3.832, 1.807, -1.916], [3.832, 5.42, -1.916], [1.278, 8.13, -0.639], [1.278, 0.903, -0.639], [1.278, 4.517, -0.639], [3.832, 8.13, -0.639], [3.832, 0.903, -0.639], [3.832, 4.517, -0.639], [2.555, 0.0, -0.639], [2.555, 3.613, -0.639], [2.555, 7.227, -0.639], [5.11, 0.0, -0.639], [5.11, 3.613, -0.639], [5.11, 7.227, -0.639], [2.555, 9.936, 0.639], [2.555, 2.71, 0.639], [2.555, 6.323, 0.639], [0.0, 9.936, 0.639], [0.0, 2.71, 0.639], [0.0, 6.323, 0.639], [3.832, 1.807, 0.639], [3.832, 5.42, 0.639], [3.832, 9.033, 0.639], [1.278, 1.807, 0.639], [1.278, 5.42, 0.639], [1.278, 9.033, 0.639], [3.832, 0.903, 1.916], [3.832, 4.517, 1.916], [3.832, 8.13, 1.916], [1.278, 0.903, 1.916], [1.278, 4.517, 1.916], [1.278, 8.13, 1.916], [0.0, 3.613, 1.916], [0.0, 7.227, 1.916], [0.0, 0.0, 1.916], [2.555, 3.613, 1.916], [2.555, 7.227, 1.916], [2.555, 0.0, 1.916], [0.0, 2.71, 3.194], [0.0, 6.323, 3.194], [0.0, 9.936, 3.194], [2.555, 2.71, 3.194], [2.555, 6.323, 3.194], [2.555, 9.936, 3.194], [1.278, 5.42, 3.194], [1.278, 9.033, 3.194], [1.278, 1.807, 3.194], [3.832, 5.42, 3.194], [3.832, 9.033, 3.194], [3.832, 1.807, 3.194], [0.001, 7.222, 4.467], [1.276, 8.123, 4.459], [3.833, 8.123, 4.46], [2.553, 7.226, 4.464], [0.002, 0.003, 4.468], [1.277, 0.908, 4.465], [2.553, 0.004, 4.467], [3.833, 0.904, 4.463], [-0.0, 3.611, 4.481], [2.555, 3.61, 4.481], [1.278, 4.512, 4.48], [3.831, 4.515, 4.475], [3.833, 9.035, 5.729], [1.276, 9.034, 5.726], [2.553, 9.928, 5.728], [0.002, 9.928, 5.728], [3.831, 5.426, 5.736], [2.552, 6.319, 5.741], [0.001, 6.316, 5.746], [3.832, 1.803, 5.748], [1.278, 1.806, 5.751], [5.108, 2.711, 5.756], [2.556, 2.714, 5.76], [1.277, 5.408, 5.772], [2.555, 7.251, 7.0], [3.832, 8.142, 6.998], [2.553, 10.822, 7.009], [3.833, 0.874, 7.009], [-0.001, 7.252, 7.001], [1.277, 8.134, 7.004], [0.004, -0.017, 7.007], [1.279, 0.878, 7.006], [2.541, 3.614, 7.069], [0.011, 3.606, 7.066], [3.834, 4.519, 7.075], [1.273, 4.517, 7.082], [3.832, 5.608, 8.14], [3.831, 1.788, 8.259], [1.279, 9.073, 8.27], [3.833, 9.066, 8.286], [1.28, 1.782, 8.284], [2.554, 9.926, 8.299], [0.004, 9.929, 8.3], [5.093, 6.368, 8.295], [2.556, 2.652, 8.3], [2.569, 6.366, 8.298], [5.109, 2.646, 8.302], [1.274, 5.501, 8.384], [-0.019, 7.718, 9.769], [2.582, 7.708, 9.767], [2.564, 0.396, 9.79], [1.275, 4.826, 9.743], [0.018, 0.388, 9.8], [2.612, 3.575, 10.005], [-0.021, 3.527, 10.021], [1.267, 5.512, 11.57], [3.896, 9.608, 11.973], [3.906, 1.499, 12.118], [3.878, 6.861, 12.04], [1.352, 0.029, 12.17], [1.322, 8.155, 12.187], [1.368, 2.754, 12.234], [3.871, 4.223, 12.317], [0.498, 1.428, 14.482], [3.06, 0.072, 14.42], [0.497, 4.167, 14.48], [3.04, 2.783, 14.489], [0.455, 6.84, 14.402], [2.982, 5.53, 14.447], [0.47, 9.561, 14.447], [3.053, 8.241, 14.428], [4.702, 2.782, 16.696], [2.129, 1.408, 16.783], [4.632, 5.537, 16.705], [2.111, 4.138, 16.713], [4.685, 8.196, 16.766], [2.148, 6.902, 16.688], [4.721, 0.067, 16.73], [2.119, 9.579, 16.734]]}}, {"contact_face": "(100)", "contact_strains_percent": [1.2, -4.6], "area_angstrom2": 46.2, "formula": "Al38B75N77", "electron_barrier_eV": 3.12, "hole_barrier_eV": 2.66, "interface_energy_J_per_m2": 2.75, "k_mesh": [4, 4, 1], "largest_force_eV_per_angstrom": 0.31, "relaxation_settled": true, "thickest_mixed_layer_angstrom": 0.2, "contact_atoms": 38, "contact_atoms_over_3.6_angstrom_from_the_semiconductors": 24, "structure_from_the_learned_potential": {"lattice_angstrom": [[-5.11, 3.613, 0.0], [-2.555, -7.227, 0.0], [1.302, 3.598, 33.395]], "species": ["Al", "Al", "Al", "Al", "Al", "Al", "Al", "Al", "N", "Al", "Al", "B", "N", "N", "N", "N", "B", "N", "B", "B", "B", "N", "N", "B", "B", "B", "N", "B", "N", "B", "N", "B", "N", "N", "B", "N", "B", "N", "N", "B", "B", "N", "N", "B", "B", "N", "B", "N", "B", "N", "B", "N", "N", "N", "N", "N", "B", "B", "B", "B", "B", "N", "N", "N", "N", "N", "B", "B", "B", "B", "B", "N", "N", "N", "N", "N", "B", "B", "B", "B", "B", "N", "N", "N", "N", "N", "B", "B", "B", "B", "B", "N", "N", "N", "N", "N", "B", "B", "B", "B", "B", "N", "N", "N", "N", "N", "B", "B", "B", "B", "B", "N", "N", "N", "B", "B", "N", "N", "B", "B", "B", "N", "N", "N", "N", "B", "B", "N", "B", "B", "B", "B", "B", "B", "B", "N", "N", "N", "N", "N", "B", "N", "B", "B", "N", "N", "B", "B", "N", "B", "N", "B", "B", "B", "N", "B", "N", "N", "N", "N", "B", "Al", "Al", "N", "Al", "Al", "Al", "Al", "Al", "Al", "Al", "Al", "Al", "Al", "Al", "Al", "Al", "Al", "Al", "Al", "Al", "Al", "Al", "Al", "Al", "Al", "Al", "Al", "Al", "Al"], "cartesian_positions_angstrom": [[-1.886, 0.811, -12.107], [-7.032, -1.597, -12.094], [-2.944, -2.621, -12.039], [-4.455, -0.352, -11.983], [-5.544, 2.177, -11.881], [-5.445, -3.67, -11.581], [-3.752, 1.451, -10.064], [-3.531, -5.22, -9.871], [-5.142, -4.314, -9.778], [-6.06, -1.328, -9.697], [-2.547, -1.765, -9.575], [-5.102, -3.591, -8.404], [-3.8, -6.372, -8.309], [-3.802, -2.737, -8.302], [-6.386, -2.73, -8.297], [-3.864, 0.857, -8.299], [-2.56, 0.003, -8.289], [-1.334, -2.713, -8.268], [-5.15, 0.058, -8.258], [-2.556, -3.609, -8.185], [-2.54, -7.047, -8.048], [-5.108, -4.542, -7.062], [-5.104, 2.691, -7.057], [-3.822, 1.792, -7.054], [-3.831, -1.823, -7.032], [-1.293, -1.812, -7.015], [-5.122, -0.926, -7.023], [-3.842, -5.417, -7.005], [-2.558, -0.92, -7.005], [-6.377, -1.817, -6.985], [-2.554, -4.559, -6.99], [-5.105, -3.628, -5.752], [-3.833, 0.906, -5.753], [-3.837, -2.719, -5.744], [-5.106, -0.0, -5.734], [-3.838, -6.332, -5.745], [-2.563, -0.005, -5.73], [-1.275, -2.715, -5.739], [-6.386, -2.729, -5.734], [-2.556, -3.613, -5.72], [-2.558, -7.226, -5.709], [-5.107, -4.53, -4.478], [-5.112, 2.696, -4.472], [-3.828, 1.798, -4.464], [-3.838, -1.815, -4.459], [-2.559, -0.916, -4.467], [-1.281, -1.818, -4.459], [-5.114, -0.911, -4.472], [-3.831, -5.427, -4.458], [-2.552, -4.527, -4.464], [-6.384, -1.817, -4.452], [-3.832, -2.71, -3.194], [-3.832, 0.903, -3.194], [-1.278, -2.71, -3.194], [-3.832, -6.323, -3.194], [-6.387, -2.71, -3.194], [-2.555, 0.0, -3.194], [-5.11, -3.613, -3.194], [0.0, 0.0, -3.194], [-2.555, -3.613, -3.194], [-5.11, 0.0, -3.194], [-2.555, -0.903, -1.916], [-5.11, -4.517, -1.916], [-5.11, 2.71, -1.916], [-2.555, -4.517, -1.916], [-5.11, -0.903, -1.916], [-3.832, -5.42, -1.916], [-3.832, -1.807, -1.916], [-6.387, -1.807, -1.916], [-1.278, -1.807, -1.916], [-3.832, 1.807, -1.916], [-3.832, -6.323, -0.639], [-3.832, -2.71, -0.639], [-6.387, -2.71, -0.639], [-1.278, -2.71, -0.639], [-3.832, 0.903, -0.639], [-2.555, -3.613, -0.639], [-2.555, 0.0, -0.639], [-5.11, 0.0, -0.639], [-2.555, -7.227, -0.639], [-5.11, -3.613, -0.639], [-2.555, -4.517, 0.639], [-2.555, -0.903, 0.639], [-5.11, -0.903, 0.639], [-5.11, 2.71, 0.639], [-5.11, -4.517, 0.639], [-1.278, -1.807, 0.639], [-3.832, -5.42, 0.639], [-3.832, 1.807, 0.639], [-6.387, -1.807, 0.639], [-3.832, -1.807, 0.639], [-1.278, -2.71, 1.916], [-3.832, -6.323, 1.916], [-3.832, 0.903, 1.916], [-6.387, -2.71, 1.916], [-3.832, -2.71, 1.916], [-2.555, -7.227, 1.916], [-2.555, -3.613, 1.916], [-5.11, -3.613, 1.916], [-5.11, 0.0, 1.916], [-2.555, 0.0, 1.916], [-5.11, 2.71, 3.194], [-2.555, -4.517, 3.194], [-5.11, -4.517, 3.194], [-5.11, -0.903, 3.194], [-2.555, -0.903, 3.194], [-6.387, -1.807, 3.194], [-1.278, -1.807, 3.194], [-3.832, -1.807, 3.194], [-3.832, 1.807, 3.194], [-3.832, -5.42, 3.194], [-3.834, -6.329, 4.469], [-1.276, -2.714, 4.47], [-6.385, -2.713, 4.469], [-2.551, -3.616, 4.457], [-2.552, -7.226, 4.455], [-3.835, 0.903, 4.476], [-3.832, -2.719, 4.467], [-2.559, -0.002, 4.458], [-5.108, -0.004, 4.46], [-5.109, -3.618, 4.465], [-2.554, -4.521, 5.733], [-5.107, -0.903, 5.744], [-2.563, -0.902, 5.738], [-5.114, 2.707, 5.738], [-3.831, -5.419, 5.732], [-6.382, -1.804, 5.729], [-5.105, -4.52, 5.753], [-1.284, -1.804, 5.734], [-3.834, -1.813, 5.737], [-3.829, 1.812, 5.745], [-2.554, -7.219, 6.976], [-2.552, -3.611, 6.991], [-2.562, 0.003, 7.005], [-5.111, 0.008, 7.008], [-6.384, -2.72, 7.01], [-3.835, -6.328, 7.014], [-1.278, -2.703, 7.013], [-3.832, -2.719, 7.022], [-3.836, 0.908, 7.026], [-5.104, -3.623, 7.035], [-2.552, -4.556, 8.256], [-6.373, -1.806, 8.256], [-3.84, -5.415, 8.277], [-2.563, -0.915, 8.274], [-5.117, -0.923, 8.288], [-1.297, -1.801, 8.29], [-3.831, -1.819, 8.302], [-5.105, 2.699, 8.325], [-3.817, 1.803, 8.326], [-5.1, -4.531, 8.35], [-2.545, -7.046, 9.324], [-2.551, -3.6, 9.454], [-5.147, 0.066, 9.524], [-1.327, -2.697, 9.544], [-2.557, 0.007, 9.559], [-3.858, 0.865, 9.568], [-6.394, -2.719, 9.568], [-3.801, -2.723, 9.576], [-3.8, -6.361, 9.588], [-5.103, -3.571, 9.683], [-2.555, -1.753, 10.847], [-6.067, -1.305, 10.954], [-5.144, -4.308, 11.048], [-3.523, -5.199, 11.142], [-3.735, 1.442, 11.336], [-5.427, -3.668, 12.851], [-5.524, 2.163, 13.167], [-4.441, -0.377, 13.231], [-2.918, -2.638, 13.305], [-7.022, -1.61, 13.355], [-1.875, 0.797, 13.363], [-6.261, 0.317, 15.254], [-5.042, -2.139, 15.282], [-3.77, -4.503, 15.248], [-7.606, -3.36, 15.316], [-3.739, 1.532, 15.242], [-2.502, -0.926, 15.333], [-6.944, -1.522, 17.3], [-5.659, -3.924, 17.335], [-1.832, 0.892, 17.32], [-5.666, 2.092, 17.365], [-4.381, -0.31, 17.325], [-3.108, -2.719, 17.339], [-7.536, -3.292, 19.41], [-3.765, 1.473, 19.381], [-2.486, -0.888, 19.413], [-6.325, 0.249, 19.347], [-5.013, -2.078, 19.417], [-3.778, -4.54, 19.323]]}, "structure_relaxed_in_r2scan": {"lattice_angstrom": [[-5.11, 3.613, 0.0], [-2.555, -7.227, 0.0], [1.311, 3.685, 33.713]], "species": ["Al", "Al", "Al", "Al", "Al", "Al", "Al", "Al", "N", "Al", "Al", "B", "N", "N", "N", "N", "B", "N", "B", "B", "B", "N", "N", "B", "B", "B", "N", "B", "N", "B", "N", "B", "N", "N", "B", "N", "B", "N", "N", "B", "B", "N", "N", "B", "B", "N", "B", "N", "B", "N", "B", "N", "N", "N", "N", "N", "B", "B", "B", "B", "B", "N", "N", "N", "N", "N", "B", "B", "B", "B", "B", "N", "N", "N", "N", "N", "B", "B", "B", "B", "B", "N", "N", "N", "N", "N", "B", "B", "B", "B", "B", "N", "N", "N", "N", "N", "B", "B", "B", "B", "B", "N", "N", "N", "N", "N", "B", "B", "B", "B", "B", "N", "N", "N", "B", "B", "N", "N", "B", "B", "B", "N", "N", "N", "N", "B", "B", "N", "B", "B", "B", "B", "B", "B", "B", "N", "N", "N", "N", "N", "B", "N", "B", "B", "N", "N", "B", "B", "N", "B", "N", "B", "B", "B", "N", "B", "N", "N", "N", "N", "B", "Al", "Al", "N", "Al", "Al", "Al", "Al", "Al", "Al", "Al", "Al", "Al", "Al", "Al", "Al", "Al", "Al", "Al", "Al", "Al", "Al", "Al", "Al", "Al", "Al", "Al", "Al", "Al", "Al"], "cartesian_positions_angstrom": [[-1.949, 0.706, -12.103], [-7.104, -1.77, -12.106], [-2.872, -2.738, -12.071], [-4.506, -0.538, -11.928], [-5.5, 2.099, -11.923], [-5.404, -3.704, -11.557], [-3.711, 1.402, -10.077], [-3.493, -5.167, -9.852], [-5.133, -4.311, -9.769], [-6.048, -1.342, -9.701], [-2.567, -1.726, -9.625], [-5.096, -3.57, -8.413], [-3.791, -6.359, -8.32], [-3.794, -2.715, -8.311], [-6.39, -2.711, -8.297], [-3.858, 0.869, -8.293], [-2.561, 0.006, -8.311], [-1.328, -2.687, -8.284], [-5.157, 0.064, -8.294], [-2.546, -3.615, -8.232], [-2.537, -7.04, -8.058], [-5.094, -4.529, -7.075], [-5.104, 2.71, -7.052], [-3.817, 1.806, -7.069], [-3.832, -1.81, -7.043], [-1.304, -1.8, -7.037], [-5.12, -0.909, -7.021], [-3.83, -5.411, -7.011], [-2.56, -0.894, -7.006], [-6.375, -1.8, -6.991], [-2.551, -4.537, -6.991], [-5.1, -3.623, -5.77], [-3.833, 0.904, -5.763], [-3.832, -2.717, -5.746], [-5.11, 0.004, -5.747], [-3.83, -6.322, -5.737], [-2.558, 0.008, -5.746], [-1.278, -2.709, -5.744], [-6.383, -2.727, -5.738], [-2.554, -3.612, -5.732], [-2.556, -7.218, -5.72], [-5.11, -4.518, -4.48], [-5.105, 2.706, -4.471], [-3.826, 1.796, -4.484], [-3.838, -1.805, -4.474], [-2.557, -0.901, -4.471], [-1.28, -1.81, -4.474], [-5.117, -0.904, -4.466], [-3.833, -5.415, -4.464], [-2.551, -4.518, -4.46], [-6.386, -1.812, -4.468], [-3.832, -2.71, -3.194], [-3.832, 0.903, -3.194], [-1.278, -2.71, -3.194], [-3.832, -6.323, -3.194], [-6.387, -2.71, -3.194], [-2.555, 0.0, -3.194], [-5.11, -3.613, -3.194], [0.0, 0.0, -3.194], [-2.555, -3.613, -3.194], [-5.11, 0.0, -3.194], [-2.555, -0.903, -1.916], [-5.11, -4.517, -1.916], [-5.11, 2.71, -1.916], [-2.555, -4.517, -1.916], [-5.11, -0.903, -1.916], [-3.832, -5.42, -1.916], [-3.832, -1.807, -1.916], [-6.387, -1.807, -1.916], [-1.278, -1.807, -1.916], [-3.832, 1.807, -1.916], [-3.832, -6.323, -0.639], [-3.832, -2.71, -0.639], [-6.387, -2.71, -0.639], [-1.278, -2.71, -0.639], [-3.832, 0.903, -0.639], [-2.555, -3.613, -0.639], [-2.555, 0.0, -0.639], [-5.11, 0.0, -0.639], [-2.555, -7.227, -0.639], [-5.11, -3.613, -0.639], [-2.555, -4.517, 0.639], [-2.555, -0.903, 0.639], [-5.11, -0.903, 0.639], [-5.11, 2.71, 0.639], [-5.11, -4.517, 0.639], [-1.278, -1.807, 0.639], [-3.832, -5.42, 0.639], [-3.832, 1.807, 0.639], [-6.387, -1.807, 0.639], [-3.832, -1.807, 0.639], [-1.278, -2.71, 1.916], [-3.832, -6.323, 1.916], [-3.832, 0.903, 1.916], [-6.387, -2.71, 1.916], [-3.832, -2.71, 1.916], [-2.555, -7.227, 1.916], [-2.555, -3.613, 1.916], [-5.11, -3.613, 1.916], [-5.11, 0.0, 1.916], [-2.555, 0.0, 1.916], [-5.11, 2.71, 3.194], [-2.555, -4.517, 3.194], [-5.11, -4.517, 3.194], [-5.11, -0.903, 3.194], [-2.555, -0.903, 3.194], [-6.387, -1.807, 3.194], [-1.278, -1.807, 3.194], [-3.832, -1.807, 3.194], [-3.832, 1.807, 3.194], [-3.832, -5.42, 3.194], [-3.834, -6.322, 4.469], [-1.278, -2.71, 4.467], [-6.385, -2.712, 4.465], [-2.557, -3.616, 4.468], [-2.556, -7.226, 4.467], [-3.836, 0.906, 4.472], [-3.834, -2.709, 4.47], [-2.558, 0.001, 4.466], [-5.11, -0.002, 4.472], [-5.108, -3.615, 4.472], [-2.551, -4.514, 5.743], [-5.112, -0.904, 5.745], [-2.561, -0.895, 5.741], [-5.112, 2.713, 5.748], [-3.83, -5.418, 5.745], [-6.384, -1.808, 5.737], [-5.105, -4.516, 5.757], [-1.283, -1.804, 5.748], [-3.834, -1.806, 5.751], [-3.831, 1.807, 5.759], [-2.55, -7.211, 6.995], [-2.55, -3.603, 7.015], [-2.56, 0.009, 7.023], [-5.108, 0.009, 7.028], [-6.38, -2.712, 7.014], [-3.829, -6.32, 7.02], [-1.274, -2.696, 7.021], [-3.83, -2.712, 7.021], [-3.832, 0.915, 7.036], [-5.099, -3.617, 7.052], [-2.547, -4.527, 8.276], [-6.373, -1.795, 8.274], [-3.825, -5.405, 8.292], [-2.56, -0.892, 8.285], [-5.117, -0.904, 8.303], [-1.301, -1.796, 8.319], [-3.832, -1.812, 8.322], [-5.104, 2.718, 8.328], [-3.818, 1.811, 8.347], [-5.093, -4.527, 8.357], [-2.536, -7.031, 9.337], [-2.546, -3.607, 9.517], [-5.155, 0.069, 9.575], [-1.325, -2.684, 9.564], [-2.559, 0.015, 9.584], [-3.855, 0.874, 9.569], [-6.389, -2.704, 9.577], [-3.796, -2.712, 9.592], [-3.792, -6.352, 9.6], [-5.098, -3.561, 9.689], [-2.565, -1.714, 10.892], [-6.035, -1.337, 10.973], [-5.135, -4.304, 11.042], [-3.489, -5.15, 11.119], [-3.712, 1.416, 11.347], [-5.408, -3.687, 12.832], [-5.512, 2.129, 13.177], [-4.477, -0.476, 13.198], [-2.884, -2.702, 13.34], [-7.072, -1.713, 13.368], [-1.912, 0.758, 13.362], [-6.213, 0.269, 15.288], [-5.047, -2.199, 15.313], [-3.781, -4.553, 15.318], [-7.599, -3.421, 15.361], [-3.709, 1.492, 15.302], [-2.521, -0.967, 15.388], [-6.984, -1.553, 17.446], [-5.701, -3.968, 17.491], [-1.868, 0.849, 17.482], [-5.701, 2.065, 17.507], [-4.426, -0.356, 17.453], [-3.141, -2.759, 17.47], [-7.481, -3.331, 19.676], [-3.761, 1.43, 19.638], [-2.497, -0.922, 19.646], [-6.318, 0.212, 19.589], [-4.98, -2.11, 19.643], [-3.793, -4.567, 19.569]]}}, {"contact_face": "(110)", "contact_strains_percent": [4.5, 4.5], "area_angstrom2": 36.9, "formula": "Al31B59N61", "electron_barrier_eV": 2.76, "hole_barrier_eV": 3.02, "interface_energy_J_per_m2": 2.69, "rough_electron_barriers_at_the_semiconductors_upper_and_lower_faces_from_the_field_in_its_middle_eV": [3.02, 2.49], "k_mesh": [6, 4, 1], "largest_force_eV_per_angstrom": 0.166, "relaxation_settled": true, "thickest_mixed_layer_angstrom": 0.3, "contact_atoms": 31, "contact_atoms_over_3.6_angstrom_from_the_semiconductors": 22, "structure_from_the_learned_potential": {"lattice_angstrom": [[5.11, 0.0, 0.0], [0.0, 7.227, 0.0], [-0.844, 1.003, 34.59]], "species": ["Al", "Al", "Al", "Al", "Al", "Al", "Al", "Al", "Al", "Al", "N", "N", "N", "N", "B", "B", "B", "N", "B", "B", "N", "B", "N", "N", "B", "N", "B", "N", "N", "B", "N", "B", "B", "B", "B", "B", "N", "N", "B", "N", "N", "B", "N", "N", "N", "B", "N", "B", "B", "N", "N", "N", "N", "B", "B", "B", "B", "N", "N", "N", "N", "B", "B", "B", "B", "N", "N", "N", "N", "B", "B", "B", "B", "N", "N", "N", "N", "B", "B", "B", "B", "N", "N", "N", "N", "B", "B", "B", "B", "N", "N", "N", "N", "B", "B", "B", "B", "N", "B", "B", "B", "N", "B", "N", "N", "B", "B", "N", "N", "B", "N", "N", "B", "N", "B", "N", "B", "B", "B", "N", "N", "B", "B", "B", "N", "N", "N", "N", "B", "Al", "Al", "N", "Al", "Al", "Al", "Al", "Al", "Al", "Al", "Al", "Al", "Al", "Al", "Al", "Al", "Al", "Al", "Al", "Al", "Al", "Al"], "cartesian_positions_angstrom": [[4.706, 4.16, -14.682], [3.027, 6.59, -14.544], [1.39, 1.78, -14.549], [0.457, 6.54, -13.358], [2.141, 4.299, -13.363], [3.962, 1.638, -13.271], [4.835, 3.836, -12.022], [2.167, 2.51, -11.47], [1.236, 0.028, -10.974], [3.857, 5.231, -10.06], [2.44, 6.33, -9.704], [0.103, 6.364, -9.628], [2.566, 2.674, -9.558], [5.091, 2.654, -9.536], [1.258, 1.853, -9.49], [3.847, 1.974, -9.326], [1.274, 5.587, -9.313], [3.826, 0.855, -8.346], [2.55, -0.019, -8.329], [0.004, -0.011, -8.318], [1.275, 4.489, -8.31], [2.568, 3.616, -8.279], [1.282, 0.88, -8.283], [3.836, 4.451, -8.285], [5.096, 3.591, -8.28], [2.556, 6.309, -7.05], [3.831, 5.393, -7.043], [5.108, 6.309, -7.043], [2.551, 2.688, -7.016], [1.279, 1.795, -6.99], [0.005, 2.687, -7.004], [1.279, 5.423, -6.989], [3.834, 1.801, -6.982], [2.56, -0.018, -5.747], [5.114, -0.018, -5.748], [2.557, 3.614, -5.741], [3.834, 0.883, -5.75], [1.278, 4.518, -5.744], [5.112, 3.611, -5.737], [1.283, 0.883, -5.741], [3.834, 4.512, -5.744], [3.833, 5.412, -4.466], [2.556, 6.316, -4.473], [5.112, 6.313, -4.473], [5.109, 2.705, -4.472], [3.834, 1.8, -4.466], [2.556, 2.704, -4.474], [1.279, 1.801, -4.463], [1.282, 5.415, -4.458], [3.832, 4.517, -3.194], [3.832, 0.903, -3.194], [1.278, 4.517, -3.194], [1.278, 0.903, -3.194], [0.0, 0.0, -3.194], [0.0, 3.613, -3.194], [2.555, 0.0, -3.194], [2.555, 3.613, -3.194], [0.0, 6.323, -1.916], [0.0, 2.71, -1.916], [2.555, 6.323, -1.916], [2.555, 2.71, -1.916], [1.278, 1.807, -1.916], [1.278, 5.42, -1.916], [3.832, 1.807, -1.916], [3.832, 5.42, -1.916], [1.278, 0.903, -0.639], [1.278, 4.517, -0.639], [3.832, 0.903, -0.639], [3.832, 4.517, -0.639], [2.555, 3.613, -0.639], [2.555, 7.227, -0.639], [5.11, 3.613, -0.639], [5.11, 7.227, -0.639], [2.555, 2.71, 0.639], [2.555, 6.323, 0.639], [0.0, 2.71, 0.639], [0.0, 6.323, 0.639], [3.832, 5.42, 0.639], [3.832, 1.807, 0.639], [1.278, 5.42, 0.639], [1.278, 1.807, 0.639], [3.832, 4.517, 1.916], [3.832, 0.903, 1.916], [1.278, 4.517, 1.916], [1.278, 0.903, 1.916], [0.0, 0.0, 1.916], [0.0, 3.613, 1.916], [2.555, 0.0, 1.916], [2.555, 3.613, 1.916], [0.0, 6.323, 3.194], [0.0, 2.71, 3.194], [2.555, 6.323, 3.194], [2.555, 2.71, 3.194], [1.278, 1.807, 3.194], [1.278, 5.42, 3.194], [3.832, 1.807, 3.194], [3.832, 5.42, 3.194], [1.275, 0.901, 4.463], [5.102, 3.619, 4.458], [2.548, -0.008, 4.469], [2.559, 3.616, 4.464], [1.277, 4.512, 4.471], [0.003, -0.007, 4.47], [3.828, 0.894, 4.474], [3.828, 4.521, 4.482], [3.825, 1.811, 5.706], [1.277, 1.804, 5.723], [5.099, 2.704, 5.734], [2.552, 6.31, 5.752], [1.275, 5.414, 5.734], [5.107, 6.314, 5.758], [2.556, 2.709, 5.753], [3.832, 5.414, 5.769], [1.279, 0.886, 6.984], [-0.014, 3.634, 6.991], [1.275, 4.476, 7.016], [0.013, -0.014, 7.033], [2.564, 3.635, 7.025], [2.534, 7.2, 7.033], [3.83, 0.871, 7.049], [3.822, 4.517, 7.068], [3.834, 1.96, 8.032], [1.269, 5.417, 8.227], [1.27, 1.79, 8.256], [-0.017, 2.668, 8.275], [2.495, 6.324, 8.317], [0.024, 6.349, 8.323], [2.575, 2.641, 8.328], [3.806, 5.57, 8.502], [1.298, 0.078, 9.538], [0.29, 3.944, 9.716], [3.808, 4.838, 9.862], [2.672, 3.389, 10.141], [3.796, 5.445, 11.667], [0.649, 2.592, 11.888], [2.14, 0.319, 11.979], [3.158, 2.812, 12.92], [1.274, 5.116, 13.028], [4.704, 0.358, 13.066], [2.174, 0.339, 14.589], [3.878, 5.145, 14.45], [0.526, 2.767, 14.535], [4.74, 0.346, 15.807], [1.333, 5.156, 15.791], [3.06, 2.749, 15.782], [2.197, 0.343, 17.3], [3.895, 5.166, 17.184], [0.504, 2.738, 17.27], [4.754, 0.347, 18.547], [1.327, 5.151, 18.524], [3.059, 2.761, 18.557]]}, "structure_relaxed_in_r2scan": {"lattice_angstrom": [[5.11, 0.0, 0.0], [0.0, 7.227, 0.0], [-0.855, 0.895, 34.516]], "species": ["Al", "Al", "Al", "Al", "Al", "Al", "Al", "Al", "Al", "Al", "N", "N", "N", "N", "B", "B", "B", "N", "B", "B", "N", "B", "N", "N", "B", "N", "B", "N", "N", "B", "N", "B", "B", "B", "B", "B", "N", "N", "B", "N", "N", "B", "N", "N", "N", "B", "N", "B", "B", "N", "N", "N", "N", "B", "B", "B", "B", "N", "N", "N", "N", "B", "B", "B", "B", "N", "N", "N", "N", "B", "B", "B", "B", "N", "N", "N", "N", "B", "B", "B", "B", "N", "N", "N", "N", "B", "B", "B", "B", "N", "N", "N", "N", "B", "B", "B", "B", "N", "B", "B", "B", "N", "B", "N", "N", "B", "B", "N", "N", "B", "N", "N", "B", "N", "B", "N", "B", "B", "B", "N", "N", "B", "B", "B", "N", "N", "N", "N", "B", "Al", "Al", "N", "Al", "Al", "Al", "Al", "Al", "Al", "Al", "Al", "Al", "Al", "Al", "Al", "Al", "Al", "Al", "Al", "Al", "Al", "Al"], "cartesian_positions_angstrom": [[4.722, 4.237, -14.692], [3.042, 6.647, -14.527], [1.375, 1.857, -14.497], [0.46, 6.584, -13.324], [2.172, 4.374, -13.333], [3.948, 1.662, -13.239], [4.786, 3.948, -12.072], [2.155, 2.557, -11.488], [1.234, 0.083, -10.964], [3.875, 5.269, -10.073], [2.446, 6.358, -9.714], [0.112, 6.413, -9.621], [2.563, 2.689, -9.558], [5.1, 2.676, -9.531], [1.254, 1.85, -9.519], [3.853, 2.0, -9.344], [1.277, 5.623, -9.318], [3.824, 0.888, -8.339], [2.548, 0.006, -8.345], [0.006, 0.019, -8.321], [1.279, 4.518, -8.315], [2.571, 3.632, -8.299], [1.286, 0.905, -8.276], [3.836, 4.474, -8.291], [5.094, 3.612, -8.302], [2.555, 6.324, -7.05], [3.831, 5.411, -7.058], [5.104, 6.329, -7.036], [2.549, 2.71, -7.011], [1.28, 1.808, -7.004], [0.007, 2.704, -7.004], [1.274, 5.436, -7.001], [3.831, 1.822, -6.996], [2.555, -0.005, -5.752], [5.106, -0.004, -5.748], [2.558, 3.619, -5.742], [3.829, 0.903, -5.75], [1.276, 4.517, -5.751], [5.107, 3.612, -5.74], [1.277, 0.893, -5.743], [3.834, 4.52, -5.75], [3.833, 5.417, -4.472], [2.553, 6.319, -4.474], [5.11, 6.322, -4.471], [5.111, 2.707, -4.467], [3.831, 1.809, -4.463], [2.553, 2.709, -4.471], [1.278, 1.802, -4.468], [1.276, 5.417, -4.47], [3.832, 4.517, -3.194], [3.832, 0.903, -3.194], [1.278, 4.517, -3.194], [1.278, 0.903, -3.194], [0.0, 0.0, -3.194], [0.0, 3.613, -3.194], [2.555, 0.0, -3.194], [2.555, 3.613, -3.194], [0.0, 6.323, -1.916], [0.0, 2.71, -1.916], [2.555, 6.323, -1.916], [2.555, 2.71, -1.916], [1.278, 1.807, -1.916], [1.278, 5.42, -1.916], [3.832, 1.807, -1.916], [3.832, 5.42, -1.916], [1.278, 0.903, -0.639], [1.278, 4.517, -0.639], [3.832, 0.903, -0.639], [3.832, 4.517, -0.639], [2.555, 3.613, -0.639], [2.555, 7.227, -0.639], [5.11, 3.613, -0.639], [5.11, 7.227, -0.639], [2.555, 2.71, 0.639], [2.555, 6.323, 0.639], [0.0, 2.71, 0.639], [0.0, 6.323, 0.639], [3.832, 5.42, 0.639], [3.832, 1.807, 0.639], [1.278, 5.42, 0.639], [1.278, 1.807, 0.639], [3.832, 4.517, 1.916], [3.832, 0.903, 1.916], [1.278, 4.517, 1.916], [1.278, 0.903, 1.916], [0.0, 0.0, 1.916], [0.0, 3.613, 1.916], [2.555, 0.0, 1.916], [2.555, 3.613, 1.916], [0.0, 6.323, 3.194], [0.0, 2.71, 3.194], [2.555, 6.323, 3.194], [2.555, 2.71, 3.194], [1.278, 1.807, 3.194], [1.278, 5.42, 3.194], [3.832, 1.807, 3.194], [3.832, 5.42, 3.194], [1.276, 0.902, 4.464], [5.108, 3.616, 4.468], [2.552, -0.004, 4.472], [2.557, 3.62, 4.471], [1.276, 4.519, 4.47], [0.002, -0.006, 4.476], [3.832, 0.899, 4.47], [3.834, 4.518, 4.476], [3.827, 1.815, 5.718], [1.274, 1.806, 5.74], [5.102, 2.709, 5.733], [2.555, 6.322, 5.75], [1.278, 5.423, 5.747], [5.108, 6.319, 5.755], [2.554, 2.714, 5.749], [3.831, 5.42, 5.781], [1.274, 0.9, 6.989], [-0.013, 3.632, 7.006], [1.273, 4.496, 7.023], [0.011, -0.006, 7.041], [2.565, 3.641, 7.042], [2.532, 7.219, 7.039], [3.832, 0.89, 7.042], [3.828, 4.524, 7.071], [3.845, 1.977, 8.044], [1.262, 5.414, 8.269], [1.276, 1.778, 8.288], [-0.004, 2.669, 8.277], [2.49, 6.351, 8.316], [0.016, 6.365, 8.332], [2.582, 2.64, 8.333], [3.796, 5.606, 8.512], [1.29, 0.091, 9.564], [0.272, 3.934, 9.702], [3.817, 4.852, 9.855], [2.635, 3.45, 10.115], [3.89, 5.39, 11.682], [0.655, 2.607, 11.864], [2.254, 0.327, 11.951], [3.174, 2.822, 12.915], [1.329, 5.13, 12.985], [4.768, 0.348, 13.063], [2.202, 0.351, 14.54], [3.912, 5.145, 14.436], [0.534, 2.779, 14.504], [4.752, 0.355, 15.81], [1.35, 5.158, 15.772], [3.072, 2.753, 15.77], [2.204, 0.333, 17.244], [3.907, 5.152, 17.129], [0.513, 2.745, 17.24], [4.752, 0.33, 18.528], [1.335, 5.134, 18.488], [3.056, 2.741, 18.536]]}}], "notes_on_the_results": {"notes": ["the search could add or remove atoms at the chemical potentials given, as if from a reservoir, and the interface energy includes what that gained; had the two crystals been their only source, with pure elements left over, the same cells would give 3.12 J/m², or less if those elements reacted in turn"]}, "run_times": ["structure search with the learned potential PET-MAD, 4 runs (141 to 214 atoms): 840 to 1,199 s each on 16 vCPUs (AMD EPYC).", "r²SCAN relaxation in our DFT code, 4 runs (141 to 214 atoms): 145 to 355 s each on 16 vCPUs (AMD EPYC, Intel Xeon).", "r²SCAN single point in our DFT code (141 atoms): 149 s on 16 vCPUs (AMD EPYC).", "r²SCAN single point in our DFT code, 3 runs (151 to 214 atoms): 79 to 170 s each on 16 vCPUs (AMD EPYC)."]}